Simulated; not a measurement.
{"property": "binding energies and charge levels of a defect pair", "host": "4H-SiC", "formula": "SiC", "space_group": "P6_3mc", "defect": "As on a site of Si next to an interstitial C", "symbol": "As_Si–C_i", "method": "The defects' values and the gaps are calculated by DFT, and not measured. The main ones are the hybrid HSE06's, with r²SCAN's beside them where those were obtained. The program is the DFT code, a plane-wave PAW code, at 420 eV, with one mean-value k-point in each supercell. In every functional the cell is held at r²SCAN's lattice, and the host's sites and the distances between them are r²SCAN's. At each charge r²SCAN relaxed many starts in the small cell (sites, bonds made or broken, spins and random moves), and the best of those in the main cell. HSE06 then relaxed the best few at the charges that might be stable, with further starts where a carrier might settle on one atom. In the main cell the lowest states' energies add r²SCAN's change from that k-point to a 2×2×2 mesh. Charged cells have Kumagai and Oba's correction (Phys. Rev. B 89, 195205), by our own code, with the static permittivity. Band edges are the perfect crystal's in the same functional, a hybrid's from a coarse mesh plus r²SCAN's change to a fine one, and they aren't shifted to the measured gap. As a check of the size, r²SCAN's lowest structures were relaxed again in the large cell. There is no spin–orbit coupling, dispersion term or vibrational energy. Each run's spin is collinear and fixed. Open shells with no net spin were tried only on dangling bonds in a covalent crystal, or where some moments had turned over by themselves. Holes on separate anions were mostly tried only with parallel spins, so their net spin is undecided.", "known_error": "Against 60 measured levels of pairs, most of them in Si and none a deep one in an oxide, this method's HSE06 missed by 0.09 eV on average and by at most 0.42, so close levels or spins may be in the wrong order, and 14 of the 60 came out metastable or at or beyond a band's edge. Against 18 measured binding energies HSE06 missed by 0.21 eV on average and by at most 0.74, nearly always binding too strongly. Other functionals' values weren't checked against measurements. Levels in wide-gap oxides and nitrides are probably less sure, since they move with the share of exact exchange. The large cell moved about 95% of r²SCAN's levels and bindings by 0.09 eV or less, though it tends to move a layered host's further. Searching 61 defects again, with three times the random moves, found a lower state in HSE06 for 5 of them, by 0.2 to 0.5 eV, and at 7 of 183 stable charges.", "definitions": "The two parts are nearest neighbours of their kinds of site, and an interstitial lies beside its partner or on an atom beside it. A binding energy is the separate parts' energy less the pair's, so it's positive where they attract. At a fixed charge the parts share it in the cheapest way that their counted states allow, which may leave a hole (h⁺) or an electron (e⁻) to the crystal. At a given Fermi level each has its own stable charge, and electrons come and go at that level. A neutral defect is the lowest of its neutral state and its charged ones with their carriers given to the crystal, at the band's edge or self-trapped. Each charge has the lowest sites, shape and spin that were found for it, so a level may join states on unlike sites. Levels are thermodynamic. Stable charges, structures and unlabelled values are HSE06's. A level at or just beyond an edge is of a localised state, and may lie inside the real gap, above all where HSE06's is too narrow. Another functional's values are for the same charges, from its own valence band, and may lie outside its own gap. They're left out where no such state was obtained in it, or its lowest isn't counted. A state isn't counted if a carrier has over 30% of its weight spread on the far half of the atoms, so shallow, hydrogen-like levels are missing, and such a donor or acceptor shows as charged across the gap. Nor is one in which the host breaks down at an extreme charge, by joining its anions with more holes than the parts bring or by further atoms leaving their sites, though most that have a milder charge's shape do count, as do most pairs with v_O at +2. Such states weren't searched in full. A state's energy is its cell's less the perfect cell's, with its electrons exchanged at the valence band's top and no reservoir for its atoms. Its nearest atoms are in Å from its middle. An atom's moment is the spin in its share of the cell, which can be a neighbour's dangling bond's. A small v is a vacancy.", "notes_with_values_in_HSE06_unless_they_name_another_method": ["Some of these results are doubtful; see the notes after them."], "band_gap_eV": {"HSE06": 3.14, "r2SCAN": 2.6}, "binding_energies": {"at_fixed_charge": [{"reaction": "As_Si(+1) + C_i(+2) → As_Si–C_i(+3)", "binding_eV": {"HSE06": -1.37, "r2SCAN": -1.43, "r2SCAN_in_the_large_cell": -1.41}}, {"reaction": "As_Si(+1) + C_i(+1) → As_Si–C_i(+2)", "binding_eV": {"HSE06": -0.74, "r2SCAN": -0.69, "r2SCAN_in_the_large_cell": -0.69}}, {"reaction": "As_Si(+1) + C_i(0) → As_Si–C_i(+1)", "binding_eV": {"HSE06": -0.06, "r2SCAN": -0.05, "r2SCAN_in_the_large_cell": -0.05}}, {"reaction": "As_Si(+1) + C_i(-1) → As_Si–C_i(0)", "binding_eV": {"HSE06": 0.71, "r2SCAN": 0.67, "r2SCAN_in_the_large_cell": 0.73}}, {"reaction": "As_Si(+1) + C_i(-2) → As_Si–C_i(-1)", "binding_eV": {"HSE06": 1.3, "r2SCAN": 1.28, "r2SCAN_in_the_large_cell": 1.21}}], "by_fermi_level_in_HSE06": [{"fermi_level": "the valence band's top", "reaction": "As_Si(+1) + C_i(+2) → As_Si–C_i(+3)", "binding_eV": {"HSE06": -1.37}}, {"fermi_level": "mid-gap", "reaction": "As_Si(+1) + C_i(0) → As_Si–C_i(+1)", "binding_eV": {"HSE06": -0.06}}, {"fermi_level": "the conduction band's bottom", "reaction": "As_Si(+1) + C_i(-2) → As_Si–C_i(-1)", "binding_eV": {"HSE06": 1.3}}], "between_neutral_defects_in_HSE06": {"binding_eV": {"HSE06": 1.31}, "with_their_carriers_in_the_crystal": ["As_Si(+1)"]}}, "stable_charges_in_HSE06": [3, 2, 1, 0, -1], "charge_transition_levels": [{"transition": "(+3/+2)", "above_valence_band_eV": {"HSE06": 0.37, "r2SCAN": -0.11, "r2SCAN_in_the_large_cell": -0.09}, "below_conduction_band_in_HSE06_eV": 2.77}, {"transition": "(+2/+1)", "above_valence_band_eV": {"HSE06": 0.88, "r2SCAN": 0.51, "r2SCAN_in_the_large_cell": 0.47}, "below_conduction_band_in_HSE06_eV": 2.26}, {"transition": "(+1/0)", "above_valence_band_eV": {"HSE06": 1.77, "r2SCAN": 1.46, "r2SCAN_in_the_large_cell": 1.45}, "below_conduction_band_in_HSE06_eV": 1.37}, {"transition": "(0/-1)", "above_valence_band_eV": {"HSE06": 2.19, "r2SCAN": 1.8, "r2SCAN_in_the_large_cell": 1.79}, "below_conduction_band_in_HSE06_eV": 0.95}], "parts_alone": {"As_Si": {"stable_charges_in_HSE06": [1], "charge_transition_levels": []}, "C_i": {"stable_charges_in_HSE06": [2, 1, 0, -1, -2], "charge_transition_levels": [{"transition": "(+2/+1)", "above_valence_band_eV": {"HSE06": 0.99, "r2SCAN": 0.63, "r2SCAN_in_the_large_cell": 0.63}, "below_conduction_band_in_HSE06_eV": 2.15}, {"transition": "(+1/0)", "above_valence_band_eV": {"HSE06": 1.56, "r2SCAN": 1.15, "r2SCAN_in_the_large_cell": 1.11}, "below_conduction_band_in_HSE06_eV": 1.58}, {"transition": "(0/-1)", "above_valence_band_eV": {"HSE06": 2.54, "r2SCAN": 2.18, "r2SCAN_in_the_large_cell": 2.23}, "below_conduction_band_in_HSE06_eV": 0.6}, {"transition": "(-1/-2)", "above_valence_band_eV": {"HSE06": 2.78, "r2SCAN": 2.41, "r2SCAN_in_the_large_cell": 2.27}, "below_conduction_band_in_HSE06_eV": 0.36}]}}, "states": [{"method": "HSE06, with r²SCAN's change to the finer mesh in its energy", "charge": 4, "stable_for_fermi_levels_eV": null, "net_spin_μB": 1, "structure": "One C lies 0.93 Å from a 4-fold site of Si, with 2 C at 1.37 to 1.40 Å and 1 Si at 1.84 Å. One As lies on a 4-fold site of Si, with 4 C at 1.91 to 2.06 Å. Those two atoms are 3.08 Å apart. Of the host's other atoms, these have drawn together: Si–Si from 3.08 to 2.49 Å, Si–Si from 3.08 to 2.49 Å and Si–C from 3.15 to 2.06 Å. Of the host's other atoms, these have drawn apart: Si–C from 1.89 to 2.90 Å. Its largest moments, in μB, are 0.30 on C and 0.11 on C.", "energy_eV": {"HSE06": -4464.94}, "of_which_Kumagai_Oba_correction_eV": 2.998}, {"method": "HSE06, with r²SCAN's change to the finer mesh in its energy", "charge": 3, "stable_for_fermi_levels_eV": [0.0, 0.37], "net_spin_μB": 0, "structure": "One C lies 0.81 Å from a 4-fold site of Si, with 2 C at 1.43 to 1.46 Å and 1 Si at 1.75 Å. One As lies on a 4-fold site of Si, with 4 C at 1.93 to 2.11 Å. Those two atoms are 3.11 Å apart. Of the host's other atoms, these have drawn together: Si–Si from 3.08 to 2.49 Å, Si–Si from 3.08 to 2.49 Å and Si–C from 3.15 to 2.10 Å. Of the host's other atoms, these have drawn apart: Si–C from 1.89 to 2.80 Å.", "energy_eV": {"HSE06": -4465.763}, "of_which_Kumagai_Oba_correction_eV": 1.791, "nearest_atoms": ["C -1.04 -0.60 -0.99", "As 1.04 0.60 0.99", "C -0.70 -0.41 0.38", "C -2.07 -1.20 -1.83", "Si -0.05 -0.03 -2.31", "C 2.65 -0.29 0.41", "C 1.07 2.44 0.41", "C 1.06 0.61 2.95"], "next_state_found": {"method": "HSE06, with r²SCAN's change to the finer mesh in its energy", "higher_by_eV": {"HSE06": 0.14}, "net_spin_μB": 0, "structure": "One As lies 0.30 Å from a 4-fold site of Si, with 4 C at 1.88 to 1.92 Å. One C lies 0.67 Å from a 4-fold site of C, with 1 C at 1.26 Å and 2 Si at 1.89 Å. Those two atoms are 2.68 Å apart. Of the host's other atoms, these have drawn apart: Si–C from 1.89 to 2.62 Å and Si–C from 1.89 to 2.61 Å."}}, {"method": "HSE06, with r²SCAN's change to the finer mesh in its energy", "charge": 2, "stable_for_fermi_levels_eV": [0.37, 0.88], "net_spin_μB": 1, "structure": "One As lies on a 4-fold site of Si, with 4 C at 1.89 to 1.92 Å. One C lies 0.70 Å from a 4-fold site of C, with 1 C at 1.30 Å and 2 Si at 1.84 Å. Those two atoms are 2.64 Å apart. Of the host's other atoms, these have drawn apart: Si–C from 1.89 to 2.60 Å and Si–C from 1.89 to 2.58 Å. Its largest moments, in μB, are 0.58 on C.", "energy_eV": {"HSE06": -4465.396}, "of_which_Kumagai_Oba_correction_eV": 0.911, "nearest_atoms": ["C -1.14 -0.65 -0.11", "As 1.14 0.65 0.11", "C -0.25 -0.13 -0.90", "Si -0.73 -2.41 0.25", "Si -2.46 0.58 0.24", "C 2.56 -0.39 -0.55", "C 0.93 2.41 -0.55", "C 0.89 0.52 2.01"], "next_state_found": {"method": "HSE06, with r²SCAN's change to the finer mesh in its energy", "higher_by_eV": {"HSE06": 0.04}, "net_spin_μB": 1, "structure": "One As lies on a 4-fold site of Si, with 4 C at 1.86 to 1.91 Å. One C lies 0.71 Å from a 4-fold site of C, with 1 C at 1.30 Å and 2 Si at 1.84 to 1.85 Å. Those two atoms are 2.67 Å apart. Of the host's other atoms, these have drawn apart: Si–C from 1.89 to 2.64 Å and Si–C from 1.89 to 2.55 Å. Its largest moments, in μB, are 0.43 on C and 0.23 on C."}}, {"method": "HSE06, with r²SCAN's change to the finer mesh in its energy", "charge": 1, "stable_for_fermi_levels_eV": [0.88, 1.77], "net_spin_μB": 2, "structure": "One As lies on a 4-fold site of Si, with 4 C at 1.82 to 1.93 Å. One C lies 0.73 Å from a 4-fold site of C, with 1 C at 1.35 Å and 2 Si at 1.79 Å. Those two atoms are 2.66 Å apart. Of the host's other atoms, these have drawn apart: Si–C from 1.88 to 2.56 Å and C–Si from 1.88 to 2.59 Å. Its largest moments, in μB, are 0.69 on C and 0.62 on C.", "energy_eV": {"HSE06": -4464.512}, "of_which_Kumagai_Oba_correction_eV": 0.287, "nearest_atoms": ["As -1.15 0.66 0.12", "C 1.15 -0.66 -0.12", "C 0.17 -0.11 -0.87", "Si 2.40 0.56 0.27", "Si 0.71 -2.34 0.27", "C -1.00 2.42 -0.52", "C -2.62 -0.35 -0.52", "C -0.93 0.53 2.03", "Si 0.51 -0.29 -2.62"], "next_state_found": {"method": "HSE06, with r²SCAN's change to the finer mesh in its energy", "higher_by_eV": {"HSE06": 0.07}, "net_spin_μB": 0, "structure": "One As lies on a 4-fold site of Si, with 4 C at 1.83 to 1.93 Å. One C lies 0.73 Å from a 4-fold site of C, with 1 C at 1.35 Å and 2 Si at 1.79 Å. Those two atoms are 2.65 Å apart. Of the host's other atoms, these have drawn apart: Si–C from 1.88 to 2.57 Å and C–Si from 1.88 to 2.59 Å. Its largest moments, in μB, are -0.55 on C and 0.54 on C. With opposed moments it may be a broken-symmetry stand-in, in which case the true spin state and the gaps to other spins may differ."}}, {"method": "HSE06, with r²SCAN's change to the finer mesh in its energy", "charge": 0, "stable_for_fermi_levels_eV": [1.77, 2.19], "net_spin_μB": 1, "structure": "One C lies between the sites, with 1 C at 1.40 Å, 1 As at 1.77 Å and 3 Si at 1.98 to 2.22 Å. One As lies 0.47 Å from a 4-fold site of Si, with 4 C at 1.77 to 1.93 Å. Those two atoms are 1.77 Å apart. Its largest moments, in μB, are 0.47 on C and 0.14 on C.", "energy_eV": {"HSE06": -4462.745}, "of_which_Kumagai_Oba_correction_eV": 0, "nearest_atoms": ["C 0.00 0.88 0.05", "As 0.00 -0.88 -0.05", "C 0.03 1.77 -1.03", "C 1.61 -1.45 -0.87", "C -1.60 -1.48 -0.87", "C 0.01 -0.70 1.88", "Si 0.01 1.26 2.00", "Si -1.57 2.34 -0.22", "Si 1.62 2.37 -0.23"], "next_state_found": {"method": "HSE06, with r²SCAN's change to the finer mesh in its energy", "higher_by_eV": {"HSE06": 0.09}, "net_spin_μB": 1, "structure": "One As lies on a 4-fold site of Si, with 4 C at 1.80 to 1.91 Å. One C lies 0.77 Å from a 4-fold site of C, with 1 C at 1.41 Å, 1 As at 1.80 Å and 2 Si at 1.91 to 1.94 Å. Those two atoms are 1.80 Å apart. Its largest moments, in μB, are 0.29 on C and 0.27 on C."}}, {"method": "HSE06, with r²SCAN's change to the finer mesh in its energy", "charge": -1, "stable_for_fermi_levels_eV": [2.19, 3.14], "net_spin_μB": 0, "structure": "One C lies between the sites, with 1 C at 1.45 Å, 1 As at 1.74 Å and 2 Si at 1.93 to 1.97 Å. One As lies 0.42 Å from a 4-fold site of Si, with 4 C at 1.74 to 1.93 Å. Those two atoms are 1.74 Å apart.", "energy_eV": {"HSE06": -4460.555}, "of_which_Kumagai_Oba_correction_eV": 0.041, "nearest_atoms": ["C -0.06 0.86 0.05", "As 0.06 -0.86 -0.05", "C 0.14 1.78 -1.06", "C -1.52 -1.53 -0.88", "C 1.68 -1.48 -0.87", "C 0.08 -0.72 1.87", "Si 0.08 1.24 1.94", "Si -1.45 2.23 -0.22", "Si 1.67 2.33 -0.26", "C -1.50 2.27 1.69"], "next_state_found": {"method": "HSE06, with r²SCAN's change to the finer mesh in its energy", "higher_by_eV": {"HSE06": 0.04}, "net_spin_μB": 0, "structure": "One As lies 0.41 Å from a 4-fold site of Si, with 5 C at 1.94 to 2.26 Å. One C lies between the sites, with 1 C at 1.46 Å, 2 Si at 1.70 to 1.95 Å and 1 As at 1.94 Å. Those two atoms are 1.94 Å apart. Of the host's other atoms, these have drawn apart: Si–C from 1.89 to 2.83 Å."}}, {"method": "HSE06, with r²SCAN's change to the finer mesh in its energy", "charge": -2, "stable_for_fermi_levels_eV": null, "net_spin_μB": 1, "structure": "One C lies between the sites, with 1 C at 1.47 Å, 1 As at 1.78 Å and 2 Si at 1.93 to 1.96 Å. One As lies 0.56 Å from a 4-fold site of Si, with 4 C at 1.78 to 2.02 Å. Those two atoms are 1.78 Å apart. Its largest moments, in μB, are 0.17 on C, 0.16 on As and 0.10 on C.", "energy_eV": {"HSE06": -4456.836}, "of_which_Kumagai_Oba_correction_eV": 0.392}], "search": {"charges_tried": [-3, -2, -1, 0, 1, 2, 3, 4, 5], "r2SCAN_relaxations_in_the_small_cell": 589, "r2SCAN_relaxations_in_the_main_cell": 76, "HSE06_relaxations": 32}, "host_crystal": {"lattice": "relaxed in r²SCAN", "primitive_cell_Å": ["3.0775 0.0000 0.0000", "-1.5388 2.6652 0.0000", "0.0000 0.0000 10.0765"], "atoms_Å": ["Si 0.0000 0.0000 10.0762", "Si 0.0000 0.0000 5.0380", "Si 0.0000 1.7768 2.5194", "Si 1.5388 0.8884 7.5577", "C 0.0000 0.0000 1.8885", "C 0.0000 0.0000 6.9268", "C 0.0000 1.7768 4.4143", "C 1.5388 0.8884 9.4526"], "static_permittivity_in_r2SCAN_xx_yy_zz": [9.7, 9.7, 10.4], "supercells": {"small": {"atoms": 96, "nearest_image_Å": 10.7}, "main": {"atoms": 160, "nearest_image_Å": 12.3, "matrix": [[0, 4, 0], [2, -1, -1], [-5, -2, 0]], "k_point": [0.188, 0.145, 0.25]}, "large": {"atoms": 320, "nearest_image_Å": 15.9}}}, "notes_on_the_results": {"notes_with_values_in_HSE06_unless_they_name_another_method": ["As_Si–C_i(+1) has another spin within 0.1 eV, so its spin is undecided.", "C_i(0) has another spin within 0.1 eV, so its spin is undecided."]}, "run_times": ["search of many r²SCAN relaxations, four at a time, in the small cell, 14 runs (96 to 97 atoms): 611 to 2,078 s each on 16 vCPUs (AMD EPYC, Intel Xeon).", "r²SCAN relaxation, in the main cell, 77 runs: 28 to 212 s each on 8 vCPUs (AMD EPYC, Intel Xeon).", "HSE06 band edges, in the primitive cell (8 atoms): 8 s on 32 vCPUs (AMD EPYC).", "r²SCAN band edges, in the primitive cell, 2 runs (8 atoms): 6 to 10 s each on 32 vCPUs (AMD EPYC).", "HSE06 relaxation, in the main cell, 33 runs: 5 to 11 s each on one H100.", "r²SCAN single point, in the main cell on 2×2×2 k-points, 39 runs: 32 to 154 s each on 16 vCPUs (AMD EPYC, Intel Xeon).", "r²SCAN single point, in the main cell, 16 runs: 23 to 57 s each on 8 vCPUs (AMD EPYC, Intel Xeon).", "r²SCAN relaxation, in the large cell: 31 s on 32 vCPUs (AMD EPYC).", "r²SCAN relaxation, in the large cell, 5 runs: 5 to 7 s each on one H100."]}